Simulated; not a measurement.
{"formula": "Ca5Sn4", "space_group": "Pnma", "property": "relaxed structure and formation energy", "method": {"name": "r²SCAN", "program": "dft", "known_error": "On alloys and other crystals with few anions or none in our tests, it missed measured formation enthalpies by 0.05 eV per atom and volumes by 1.5% on average. Its competing phases and elements may have used any of our builds. Put on one zero, their energies agreed within 0.13 meV per atom in nine of ten, but about one magnetic run in fifty ended in another state."}, "notes": ["A learned potential took the relaxation's first steps, and DFT finished it. No distortion of lower symmetry was looked for, except any that an order of spins or orbitals brings, so the crystal may be unstable against one.", "The values with spin–orbit coupling rest on a further run, with no atom moved and the spins started along c. All the others leave it out.", "The hull is built from a list of measured and predicted phases of these elements, in the same method. Most of those were relaxed by a learned potential and then loosely by DFT, which in a few left the potential's cell as it was.", "The states at the Fermi level are averaged over about 0.1 eV.", "A label such as Ca1 counts that element's sites, in the structure's order.", "The formation energy is relative to fcc Ca and grey Sn.", "Our list of phases has no other structure of this formula, so none was compared.", "r²SCAN puts grey tin, the reference for Sn, about 0.1 eV per atom too far below white tin, the metal (against the real difference in Mehl et al., arXiv:2010.07168). So a metal's formation energy can be about 0.1 eV too high for each Sn atom, as our fit to measured intermetallics also finds, with a wide scatter. That changes its energy above the hull only where elemental Sn is a competing phase."], "caution": "Some of these results are doubtful; see the notes after them.", "values": {"formation_energy_eV_per_atom": -0.726, "energy_above_hull_meV_per_atom": 29, "cohesive_energy_eV_per_atom": 3.33, "band_gap_eV": 0.0, "states_at_fermi_level_per_eV_per_atom": 0.81, "unenhanced_sommerfeld_coefficient_mJ_per_K2_per_mol_of_atoms": 1.91, "density_g_per_cm3": 4.02, "volume_Å3_per_atom": 30.99, "magnetic_order": "ferromagnetic", "kind_of_order_is_decided_in_this_method": false, "net_moment_μB_per_formula_unit": 0.25, "formation_energy_with_spin_orbit_eV_per_atom": -0.73, "band_gap_with_spin_orbit_eV": 0.0, "dimensions_of_bonding": 3, "is_polar": false, "nearest_neighbours_Å": {"Sn–Sn": 2.86, "Ca–Sn": 3.17}, "neighbours": {"Ca1": "6 Sn at 3.17 to 3.48 Å and 8 Ca at 3.67 to 3.96 Å", "Ca2": "7 Sn at 3.29 to 3.88 Å and 6 Ca at 3.89 to 4.20 Å", "Ca3": "6 Sn at 3.17 to 3.36 Å and 7 Ca at 3.67 to 4.23 Å", "Sn1": "1 Sn at 2.86 Å and 8 Ca at 3.17 to 3.50 Å", "Sn2": "1 Sn at 2.86 Å and 8 Ca at 3.20 to 3.41 Å", "Sn3": "1 Sn at 2.93 Å and 8 Ca at 3.17 to 3.88 Å"}, "lowest_mixture_of_other_formulas": [{"formula": "CaSn", "space_group": "Cmcm", "share_of_atoms": 0.667, "formation_energy_eV_per_atom": -0.75, "structure_is_from": "the Materials Project"}, {"formula": "Ca2Sn", "space_group": "Pnma", "share_of_atoms": 0.333, "formation_energy_eV_per_atom": -0.766, "structure_is_from": "the Materials Project"}], "energy_above_that_mixture_meV_per_atom": 29}, "structure": {"cell": {"a": 8.063, "b": 16.377, "c": 8.449}, "sites": [["Ca", "4c", 0.1516, 0.25, 0.0033], ["Ca", "8d", 0.0149, 0.5984, 0.6808], ["Ca", "8d", 0.1753, 0.6239, 0.1734], ["Sn", "4c", 0.0266, 0.25, 0.6084], ["Sn", "4c", 0.2719, 0.25, 0.3641], ["Sn", "8d", 0.1604, 0.0399, 0.9745]], "relaxed_in": "r²SCAN", "before_relaxation": {"source": "a guess, made by putting other elements into another crystal's structure, and relaxing or resizing it with learned potentials", "space_group": "Pnma", "cell": {"a": 8.109, "b": 16.36, "c": 8.471}, "sites": [["Ca", "4c", 0.1538, 0.25, 0.004], ["Ca", "8d", 0.0146, 0.5985, 0.6835], ["Ca", "8d", 0.1743, 0.6249, 0.1702], ["Sn", "4c", 0.0255, 0.25, 0.6055], ["Sn", "4c", 0.2744, 0.25, 0.3651], ["Sn", "8d", 0.1597, 0.0391, 0.9666]]}}, "notes_on_the_results": {"notes": ["The relaxed crystal is itself among the listed phases, one built by analogy with a form of Yb₅Sn₄.", "The magnetic order is undecided, since a rougher run with opposed spins, which are slight within the atomic spheres, ended near or below parallel spins and wasn't followed up. DFT often gives a metal weak moments that the real one lacks, so this one's may not be real.", "Its states at the Fermi level have no value with spin–orbit coupling, since the ground state and the further runs with it and without it don't all have the same net moment, which may or may not be the coupling's doing."]}, "run_times": {"relaxation_and_ground_state": ["The learned potential PET-MAD, first guess at the structure, which DFT may not use (36 atoms): 10 s on 4 vCPUs (Intel Xeon).", "r²SCAN single point, 12 runs: from 16 s (36 atoms, 36 k-points, light settings) to 3.4 min (36 atoms, 90 k-points, spin-polarised) on 16 vCPUs (Intel Xeon), summing to 18 min.", "r²SCAN relaxation (36 atoms, 48 k-points, spin-polarised, 4 steps): 2.4 min on 16 vCPUs (Intel Xeon).", "r²SCAN single point with band energies (36 atoms, 90 k-points, bands at 72 k-points, spin-polarised): 2.9 min on 16 vCPUs (Intel Xeon).", "r²SCAN single point with density of states (36 atoms, 18 k-points, 144-point k-mesh for the density of states, spin-polarised): 2.6 min on 16 vCPUs (Intel Xeon).", "r²SCAN+SOC single point with density of states (36 atoms, 18 k-points, 144-point k-mesh for the density of states): 50 min on 16 vCPUs (Intel Xeon).", "Together these used 20 vCPU-hours."]}}